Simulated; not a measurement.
{"material": "ErBi on InGaAs₂(001)", "family": "metallic compounds on III–V and II–VI semiconductors", "design": {"semiconductor": "InGaAs2", "face": "(001)", "contact": "ErBi"}, "name": "ErBi on InGaAs₂(001)", "semiconductor": "InGaAs2", "semiconductor_face": "(001)", "contact": "ErBi", "contact_structure": "relaxed from COD 1539423", "contact_space_group": "Fm-3m", "spin": "none, so any magnetic order is left out", "terminating_element": null, "segregated_element": null, "method": "Periodic cells of alternating semiconductor and contact, each with two interfaces and its own orientation of the contact, which takes the strain. The learned potential PET-MAD chose each cell's endings and arrangement. Our DFT code then relaxed all but the semiconductor's middle in r²SCAN (PAW, 480 eV). A barrier joins r²SCAN's Fermi level to the bulk's HSE06 band edges through the electrostatic potential in that middle, with spin–orbit coupling in the valence edge. It and the interface energy are means of the cell's two interfaces. The interface energy is against the bulk semiconductor and the strained contact, whose strain energy is the learned potential's, at the chemical potentials given, which are in the middle of any range that is left free, and against the pure element for any added atoms. That with no reservoir has each cell at the potentials that favour it least, of those that the two crystals allow with the difference between the two mixed elements held as given. A relaxation has settled once its forces are under 0.12 eV/Å and the next step promises under 0.03 eV, or once they are under 0.35 eV/Å and two steps have gained under 0.03 eV.", "check_against_measurements": {"summary": "This method failed its comparison with measurements on such contacts. Against 47 published barriers of cleanly laid contacts on III–V crystals, nearly all pure metals and two on an antimony-covered face, it was 0.30 eV off (root mean square), and 0.19 eV too low on average. The difference between two contacts on one crystal was 0.22 eV off, which is worse than the 0.17 eV of predicting none, though the difference between two semiconductors under one metal did beat that. These compounds, the ordered alloys and interface energies are unchecked. So these values are this method's, and aren't known to be a real contact's.", "properties": {}}, "known_limit": "Where our DFT code holds a lanthanide's 4f shell in the core, it uses pslibrary's PAW files with an added f projector. That projector was set by agreement with VASP, so a repeat in VASP isn't wholly independent.", "notes": ["arsenic's chemical potential is against its layers as r²SCAN relaxed them, which lie much further apart than in grey arsenic", "the 4f electrons of Er are held in the core, as for a trivalent atom", "every interface is clean and at 0 K; the search lets the outer 3 to 4 Å of each crystal mix, which for a reactive metal can take up most or all of the contact, as that may be only 11 Å thick", "the search is short and can miss the lowest arrangement, and the barriers have no image lowering or band bending", "the k-mesh is shifted to leave out the zone's centre, so states at a band's very edge aren't sampled; a negative barrier means that the Fermi level lies in the band, and its size is rough", "VASP supplied the band edges' small steps from the k-mesh to the true extrema, and the spin–orbit shift", "the learned potential was given Y in place of Er", "the two mixed elements' chemical potentials differ as the energies of formation of InAs and GaAs do, or as nearly as the contact allows", "InGaAs₂ is an ordered crystal, which stands for the alloy with equal parts"], "caution": "Some of these results are doubtful; see the notes after them.", "electron_barrier_eV": -0.55, "hole_barrier_eV": 1.07, "hse06_band_gap_eV": 0.52, "interface_energy_J_per_m2": -0.5, "interface_energy_with_no_reservoir_J_per_m2": 0.58, "values_are": "means over the cells", "cells_without_a_result": 0, "barrier_standard_error_eV": 0.1, "barrier_standard_error_is": "from the 0.14 eV by which such a contact's cells usually scatter", "chemical_potentials_against_the_elements_eV": {"In": -0.36, "Ga": -0.49, "As": -0.36, "Er": -1.06, "Bi": -1.06}, "cells": [{"contact_face": "(100)", "contact_strains_percent": [-6.0, -6.0], "area_angstrom2": 69.0, "formula": "As36Bi12Er20Ga16In16", "electron_barrier_eV": -0.55, "hole_barrier_eV": 1.07, "interface_energy_J_per_m2": -1.09, "rough_electron_barriers_at_the_semiconductors_upper_and_lower_faces_from_the_field_in_its_middle_eV": [-0.7, -0.4], "k_mesh": [4, 4, 1], "largest_force_eV_per_angstrom": 0.106, "relaxation_settled": true, "thickest_mixed_layer_angstrom": 0.2, "contact_atoms": 32, "contact_atoms_over_3.6_angstrom_from_the_semiconductors": 16, "structure_from_the_learned_potential": {"lattice_angstrom": [[8.308, 0.0, 0.0], [0.0, 8.308, 0.0], [-1.914, 1.969, 37.897]], "species": ["As", "As", "As", "As", "Er", "Er", "Er", "Er", "In", "In", "In", "In", "As", "As", "As", "As", "Ga", "Ga", "Ga", "Ga", "As", "As", "As", "As", "In", "In", "In", "In", "As", "As", "As", "As", "Ga", "Ga", "Ga", "Ga", "As", "As", "As", "As", "In", "In", "In", "In", "As", "As", "As", "As", "Ga", "Ga", "Ga", "Ga", "As", "As", "As", "As", "In", "In", "In", "In", "As", "As", "As", "As", "Ga", "Ga", "Ga", "Ga", "Er", "Er", "Er", "Er", "As", "As", "As", "As", "Er", "Bi", "Er", "Bi", "Er", "Bi", "Er", "Bi", "Er", "Bi", "Er", "Bi", "Er", "Bi", "Er", "Bi", "Er", "Bi", "Er", "Bi", "Er", "Bi", "Er", "Bi"], "cartesian_positions_angstrom": [[5.601, 6.296, -12.729], [1.452, 2.143, -12.723], [5.602, 2.04, -12.726], [1.452, 6.193, -12.72], [7.649, 4.166, -12.82], [3.5, 8.32, -12.852], [7.706, 8.319, -12.808], [3.556, 4.165, -12.856], [6.246, 5.605, -10.149], [2.1, 1.449, -10.151], [2.096, 6.865, -10.14], [6.243, 2.708, -10.139], [4.165, 6.193, -8.683], [8.32, 2.037, -8.689], [4.158, 2.131, -8.68], [8.312, 6.286, -8.686], [-0.034, 0.009, -7.245], [8.358, 4.162, -7.326], [4.205, 0.008, -7.322], [4.118, 4.164, -7.243], [6.22, 8.308, -5.912], [6.254, 4.155, -5.959], [2.1, 0.0, -5.958], [2.063, 4.154, -5.912], [6.231, 6.231, -4.323], [6.231, 2.077, -4.323], [2.077, 6.231, -4.323], [2.077, 2.077, -4.323], [0.0, 6.231, -2.726], [8.308, 2.077, -2.726], [4.154, 6.231, -2.726], [4.154, 2.077, -2.726], [0.0, 0.0, -1.363], [8.308, 4.154, -1.363], [4.154, 0.0, -1.363], [4.154, 4.154, -1.363], [6.231, 8.308, 0.0], [6.231, 4.154, 0.0], [2.077, 0.0, 0.0], [2.077, 4.154, 0.0], [6.231, 6.231, 1.597], [6.231, 2.077, 1.597], [2.077, 6.231, 1.597], [2.077, 2.077, 1.597], [0.0, 6.231, 3.195], [8.308, 2.077, 3.195], [4.154, 6.231, 3.195], [4.154, 2.077, 3.195], [0.0, 0.0, 4.557], [8.308, 4.154, 4.557], [4.154, 0.0, 4.557], [4.154, 4.154, 4.557], [6.248, 8.293, 5.934], [6.248, 4.139, 5.934], [2.056, 0.004, 5.963], [2.056, 4.158, 5.963], [6.249, 2.06, 7.506], [6.249, 6.214, 7.506], [1.989, 2.083, 7.54], [1.989, 6.237, 7.54], [4.125, 2.063, 9.1], [4.125, 6.218, 9.1], [8.285, 2.071, 9.334], [8.284, 6.225, 9.334], [4.742, 8.291, 10.3], [4.742, 4.136, 10.3], [7.311, 8.3, 10.369], [7.311, 4.146, 10.369], [1.58, 1.982, 12.504], [1.58, 6.136, 12.51], [5.776, 6.128, 12.696], [5.776, 1.974, 12.705], [3.66, 4.061, 12.604], [3.66, 8.216, 12.603], [7.886, 4.058, 12.798], [7.887, 8.212, 12.798], [7.866, 8.222, 15.68], [5.785, 1.99, 15.771], [7.866, 4.068, 15.679], [5.785, 6.145, 15.758], [3.717, 8.222, 15.595], [1.641, 1.992, 15.62], [3.717, 4.068, 15.596], [1.641, 6.146, 15.627], [5.794, 6.14, 18.88], [3.721, 8.221, 18.9], [5.802, 1.986, 18.9], [3.721, 4.06, 18.901], [1.652, 6.141, 18.773], [7.881, 8.214, 18.946], [1.645, 1.987, 18.765], [7.881, 4.067, 18.944], [3.737, 4.069, 22.199], [1.653, 6.138, 21.974], [3.738, 8.204, 22.194], [1.668, 1.982, 21.945], [7.898, 4.049, 22.215], [5.824, 6.136, 22.005], [7.897, 8.224, 22.221], [5.807, 1.983, 22.04]]}, "structure_relaxed_in_r2scan": {"lattice_angstrom": [[8.308, 0.0, 0.0], [0.0, 8.308, 0.0], [-1.87, 1.977, 37.85]], "species": ["As", "As", "As", "As", "Er", "Er", "Er", "Er", "In", "In", "In", "In", "As", "As", "As", "As", "Ga", "Ga", "Ga", "Ga", "As", "As", "As", "As", "In", "In", "In", "In", "As", "As", "As", "As", "Ga", "Ga", "Ga", "Ga", "As", "As", "As", "As", "In", "In", "In", "In", "As", "As", "As", "As", "Ga", "Ga", "Ga", "Ga", "As", "As", "As", "As", "In", "In", "In", "In", "As", "As", "As", "As", "Ga", "Ga", "Ga", "Ga", "Er", "Er", "Er", "Er", "As", "As", "As", "As", "Er", "Bi", "Er", "Bi", "Er", "Bi", "Er", "Bi", "Er", "Bi", "Er", "Bi", "Er", "Bi", "Er", "Bi", "Er", "Bi", "Er", "Bi", "Er", "Bi", "Er", "Bi"], "cartesian_positions_angstrom": [[5.504, 6.286, -12.74], [1.352, 2.133, -12.733], [5.503, 2.04, -12.739], [1.352, 6.193, -12.732], [7.582, 4.163, -12.819], [3.431, 8.318, -12.837], [7.611, 8.317, -12.831], [3.462, 4.163, -12.858], [6.275, 5.622, -10.187], [2.122, 1.464, -10.186], [2.122, 6.855, -10.185], [6.275, 2.699, -10.186], [4.191, 6.186, -8.675], [8.346, 2.031, -8.674], [4.191, 2.133, -8.674], [8.345, 6.288, -8.673], [-0.011, 0.005, -7.25], [8.379, 4.159, -7.335], [4.225, 0.005, -7.335], [4.142, 4.159, -7.251], [6.235, 8.309, -5.9], [6.271, 4.155, -5.946], [2.117, 0.001, -5.945], [2.08, 4.155, -5.9], [6.231, 6.231, -4.323], [6.231, 2.077, -4.323], [2.077, 6.231, -4.323], [2.077, 2.077, -4.323], [0.0, 6.231, -2.726], [8.308, 2.077, -2.726], [4.154, 6.231, -2.726], [4.154, 2.077, -2.726], [0.0, 0.0, -1.363], [8.308, 4.154, -1.363], [4.154, 0.0, -1.363], [4.154, 4.154, -1.363], [6.231, 8.308, 0.0], [6.231, 4.154, 0.0], [2.077, 0.0, 0.0], [2.077, 4.154, 0.0], [6.231, 6.231, 1.597], [6.231, 2.077, 1.597], [2.077, 6.231, 1.597], [2.077, 2.077, 1.597], [0.0, 6.231, 3.195], [8.308, 2.077, 3.195], [4.154, 6.231, 3.195], [4.154, 2.077, 3.195], [0.0, 0.0, 4.557], [8.308, 4.154, 4.557], [4.154, 0.0, 4.557], [4.154, 4.154, 4.557], [6.247, 8.295, 5.922], [6.247, 4.141, 5.922], [2.065, 0.01, 5.929], [2.064, 4.164, 5.929], [6.262, 2.062, 7.519], [6.262, 6.216, 7.52], [1.968, 2.09, 7.537], [1.968, 6.244, 7.538], [4.127, 2.065, 9.085], [4.127, 6.219, 9.085], [8.273, 2.084, 9.328], [8.273, 6.238, 9.329], [4.744, 8.29, 10.312], [4.744, 4.136, 10.313], [7.274, 8.312, 10.408], [7.274, 4.156, 10.408], [1.547, 1.971, 12.586], [1.547, 6.125, 12.585], [5.754, 6.113, 12.725], [5.754, 1.958, 12.722], [3.635, 4.048, 12.591], [3.635, 8.201, 12.591], [7.868, 4.041, 12.803], [7.868, 8.196, 12.803], [7.873, 8.222, 15.7], [5.792, 1.99, 15.745], [7.873, 4.069, 15.7], [5.791, 6.144, 15.749], [3.721, 8.224, 15.62], [1.65, 1.991, 15.654], [3.721, 4.067, 15.619], [1.65, 6.145, 15.652], [5.791, 6.139, 18.895], [3.716, 8.217, 18.86], [5.79, 1.986, 18.878], [3.715, 4.064, 18.86], [1.639, 6.141, 18.81], [7.871, 8.218, 18.897], [1.639, 1.985, 18.823], [7.872, 4.062, 18.897], [3.742, 4.061, 22.156], [1.665, 6.14, 21.972], [3.74, 8.22, 22.155], [1.657, 1.986, 21.965], [7.901, 4.066, 22.171], [5.812, 6.141, 21.998], [7.902, 8.215, 22.173], [5.819, 1.985, 22.009]]}}, {"contact_face": "(100)", "contact_strains_percent": [5.1, 5.1], "area_angstrom2": 86.3, "formula": "As44Bi13Er22Ga20In20", "electron_barrier_eV": -0.56, "hole_barrier_eV": 1.08, "interface_energy_J_per_m2": 0.09, "rough_electron_barriers_at_the_semiconductors_upper_and_lower_faces_from_the_field_in_its_middle_eV": [-0.65, -0.46], "k_mesh": [4, 4, 1], "largest_force_eV_per_angstrom": 0.06, "relaxation_settled": true, "thickest_mixed_layer_angstrom": 4.1, "contact_atoms": 35, "contact_atoms_over_3.6_angstrom_from_the_semiconductors": 17, "structure_from_the_learned_potential": {"lattice_angstrom": [[4.154, 8.308, 0.0], [-8.308, 4.154, 0.0], [-0.501, -1.72, 38.113]], "species": ["As", "As", "Er", "Er", "Er", "In", "Er", "Bi", "As", "As", "In", "In", "In", "As", "In", "Er", "As", "As", "As", "As", "As", "Ga", "Ga", "Ga", "Ga", "Ga", "As", "As", "As", "As", "As", "In", "In", "In", "In", "In", "As", "As", "As", "As", "As", "Ga", "Ga", "Ga", "Ga", "Ga", "As", "As", "As", "As", "As", "In", "In", "In", "In", "In", "As", "As", "As", "As", "As", "Ga", "Ga", "Ga", "Ga", "Ga", "As", "As", "As", "As", "As", "In", "In", "In", "In", "In", "As", "As", "As", "As", "As", "Er", "Ga", "Ga", "Ga", "Ga", "Er", "Er", "Er", "Er", "As", "As", "As", "As", "Ga", "Er", "Er", "Er", "Er", "Bi", "Bi", "Bi", "Bi", "Er", "Er", "Er", "Er", "Bi", "Bi", "Bi", "Bi", "Er", "Er", "Er", "Er", "Bi", "Bi", "Bi", "Bi"], "cartesian_positions_angstrom": [[-0.869, 8.771, -13.592], [-7.714, 5.895, -13.498], [-5.138, 7.164, -13.266], [-6.353, 3.211, -13.492], [-0.741, 5.918, -13.39], [-5.355, 10.707, -13.241], [-2.219, 1.462, -13.194], [-3.476, 4.393, -13.2], [1.339, 4.745, -11.899], [-2.906, 8.85, -12.117], [-6.385, 5.361, -10.91], [2.094, 7.202, -10.428], [-2.113, 6.32, -10.55], [-2.134, 1.68, -10.147], [-2.163, 10.748, -10.284], [2.042, 4.024, -9.306], [0.01, 6.309, -8.775], [-4.202, 6.245, -8.802], [-0.072, 1.983, -8.803], [-4.226, 10.368, -8.701], [-4.129, 2.011, -8.719], [-4.153, 4.191, -7.393], [-4.014, 8.227, -7.248], [-0.012, -0.047, -7.274], [-0.132, 4.219, -7.28], [0.051, 8.247, -7.279], [-6.211, 4.148, -5.976], [2.072, 4.13, -5.987], [2.096, 8.316, -5.914], [-2.142, 4.163, -5.94], [-2.003, 8.317, -5.904], [-2.077, 10.385, -4.323], [-6.231, 6.231, -4.323], [2.077, 6.231, -4.323], [-2.077, 2.077, -4.323], [-2.077, 6.231, -4.323], [-4.154, 2.077, -2.726], [-4.154, 6.231, -2.726], [-4.154, 10.385, -2.726], [0.0, 2.077, -2.726], [0.0, 6.231, -2.726], [-4.154, 4.154, -1.363], [-4.154, 8.308, -1.363], [0.0, 0.0, -1.363], [0.0, 4.154, -1.363], [0.0, 8.308, -1.363], [-6.231, 4.154, 0.0], [2.077, 4.154, 0.0], [2.077, 8.308, 0.0], [-2.077, 4.154, 0.0], [-2.077, 8.308, 0.0], [-2.077, 10.385, 1.597], [-6.231, 6.231, 1.597], [2.077, 6.231, 1.597], [-2.077, 2.077, 1.597], [-2.077, 6.231, 1.597], [-4.154, 2.077, 3.195], [-4.154, 6.231, 3.195], [-4.154, 10.385, 3.195], [0.0, 2.077, 3.195], [0.0, 6.231, 3.195], [-4.154, 4.154, 4.557], [-4.154, 8.308, 4.557], [0.0, 0.0, 4.557], [0.0, 4.154, 4.557], [0.0, 8.308, 4.557], [-6.255, 4.1, 5.907], [2.084, 4.073, 6.003], [2.097, 8.322, 5.915], [-2.069, 4.256, 5.95], [-2.095, 8.262, 5.968], [-1.979, 2.139, 7.412], [-2.276, 10.355, 7.486], [2.098, 6.259, 7.467], [-6.203, 6.056, 7.565], [-2.098, 6.269, 7.696], [-0.027, 10.372, 8.831], [-0.047, 2.222, 9.262], [-4.182, 10.362, 9.322], [0.095, 6.318, 9.37], [-4.228, 6.191, 9.399], [-6.186, 8.3, 9.938], [-3.562, 3.911, 10.252], [3.347, 8.359, 10.291], [-1.06, 4.406, 10.585], [0.452, 8.716, 10.5], [-1.759, 2.163, 12.315], [-2.935, 9.86, 12.332], [1.428, 7.032, 12.512], [-4.376, 6.008, 12.526], [-4.496, 3.076, 12.488], [-5.598, 8.589, 12.591], [-1.775, 7.085, 12.556], [-8.234, 4.171, 12.623], [-0.318, 4.816, 13.006], [2.167, 4.63, 15.387], [-1.769, 6.828, 15.39], [0.226, 0.385, 15.412], [-4.211, 2.732, 15.354], [-1.003, 3.438, 15.301], [-5.012, 5.804, 15.545], [1.231, 7.92, 15.468], [-2.977, 9.817, 15.451], [-5.052, 5.728, 18.652], [-0.871, 3.702, 18.585], [-2.925, 9.921, 18.532], [1.207, 7.833, 18.617], [0.148, 0.575, 18.589], [-3.96, 2.652, 18.542], [2.23, 4.721, 18.54], [-1.907, 6.775, 18.547], [-3.946, 2.671, 21.699], [0.144, 0.433, 21.784], [-1.9, 6.798, 21.676], [2.252, 4.728, 21.627], [-2.924, 9.85, 21.591], [1.202, 7.829, 21.764], [-5.057, 5.798, 21.808], [-0.833, 3.657, 21.712]]}, "structure_relaxed_in_r2scan": {"lattice_angstrom": [[4.154, 8.308, 0.0], [-8.308, 4.154, 0.0], [-0.438, -1.633, 37.938]], "species": ["As", "As", "Er", "Er", "Er", "In", "Er", "Bi", "As", "As", "In", "In", "In", "As", "In", "Er", "As", "As", "As", "As", "As", "Ga", "Ga", "Ga", "Ga", "Ga", "As", "As", "As", "As", "As", "In", "In", "In", "In", "In", "As", "As", "As", "As", "As", "Ga", "Ga", "Ga", "Ga", "Ga", "As", "As", "As", "As", "As", "In", "In", "In", "In", "In", "As", "As", "As", "As", "As", "Ga", "Ga", "Ga", "Ga", "Ga", "As", "As", "As", "As", "As", "In", "In", "In", "In", "In", "As", "As", "As", "As", "As", "Er", "Ga", "Ga", "Ga", "Ga", "Er", "Er", "Er", "Er", "As", "As", "As", "As", "Ga", "Er", "Er", "Er", "Er", "Bi", "Bi", "Bi", "Bi", "Er", "Er", "Er", "Er", "Bi", "Bi", "Bi", "Bi", "Er", "Er", "Er", "Er", "Bi", "Bi", "Bi", "Bi"], "cartesian_positions_angstrom": [[-0.943, 8.749, -13.583], [-7.787, 5.676, -13.527], [-5.292, 7.109, -13.254], [-6.399, 3.149, -13.49], [-0.899, 5.918, -13.326], [-5.447, 10.664, -13.221], [-2.249, 1.397, -13.162], [-3.559, 4.334, -13.175], [1.207, 4.656, -12.001], [-3.04, 8.912, -12.18], [-6.246, 5.314, -10.912], [2.159, 7.267, -10.479], [-2.119, 6.369, -10.495], [-2.103, 1.751, -10.055], [-2.176, 10.743, -10.28], [2.034, 4.026, -9.485], [0.061, 6.263, -8.753], [-4.203, 6.302, -8.718], [-0.036, 2.042, -8.729], [-4.244, 10.363, -8.661], [-4.126, 2.031, -8.683], [-4.162, 4.209, -7.371], [-4.039, 8.249, -7.2], [-0.012, -0.022, -7.27], [-0.095, 4.213, -7.26], [0.068, 8.246, -7.294], [-6.218, 4.149, -5.949], [2.079, 4.139, -5.945], [2.098, 8.318, -5.897], [-2.133, 4.166, -5.927], [-1.988, 8.318, -5.895], [-2.077, 10.385, -4.323], [-6.231, 6.231, -4.323], [2.077, 6.231, -4.323], [-2.077, 2.077, -4.323], [-2.077, 6.231, -4.323], [-4.154, 2.077, -2.726], [-4.154, 6.231, -2.726], [-4.154, 10.385, -2.726], [0.0, 2.077, -2.726], [0.0, 6.231, -2.726], [-4.154, 4.154, -1.363], [-4.154, 8.308, -1.363], [0.0, 0.0, -1.363], [0.0, 4.154, -1.363], [0.0, 8.308, -1.363], [-6.231, 4.154, 0.0], [2.077, 4.154, 0.0], [2.077, 8.308, 0.0], [-2.077, 4.154, 0.0], [-2.077, 8.308, 0.0], [-2.077, 10.385, 1.597], [-6.231, 6.231, 1.597], [2.077, 6.231, 1.597], [-2.077, 2.077, 1.597], [-2.077, 6.231, 1.597], [-4.154, 2.077, 3.195], [-4.154, 6.231, 3.195], [-4.154, 10.385, 3.195], [0.0, 2.077, 3.195], [0.0, 6.231, 3.195], [-4.154, 4.154, 4.557], [-4.154, 8.308, 4.557], [0.0, 0.0, 4.557], [0.0, 4.154, 4.557], [0.0, 8.308, 4.557], [-6.247, 4.103, 5.898], [2.094, 4.076, 5.956], [2.102, 8.333, 5.916], [-2.063, 4.277, 5.936], [-2.088, 8.272, 5.948], [-1.914, 2.166, 7.436], [-2.194, 10.357, 7.517], [2.13, 6.244, 7.468], [-6.205, 6.071, 7.569], [-2.079, 6.296, 7.715], [0.061, 10.352, 8.854], [-0.002, 2.256, 9.276], [-4.139, 10.358, 9.295], [0.112, 6.295, 9.35], [-4.206, 6.178, 9.376], [-6.098, 8.313, 9.92], [-3.558, 3.907, 10.302], [3.291, 8.369, 10.228], [-1.068, 4.478, 10.736], [0.541, 8.614, 10.474], [-1.847, 2.143, 12.387], [-2.984, 9.916, 12.31], [1.355, 6.982, 12.576], [-4.37, 6.047, 12.509], [-4.533, 3.112, 12.493], [-5.536, 8.601, 12.513], [-1.822, 7.043, 12.557], [-8.379, 4.142, 12.618], [-0.32, 4.84, 13.144], [2.068, 4.609, 15.264], [-1.837, 6.854, 15.352], [0.127, 0.346, 15.378], [-4.27, 2.774, 15.333], [-1.098, 3.367, 15.33], [-5.106, 5.801, 15.484], [1.156, 7.913, 15.461], [-3.018, 9.816, 15.394], [-5.082, 5.738, 18.55], [-0.913, 3.689, 18.528], [-2.986, 9.902, 18.441], [1.172, 7.833, 18.552], [0.118, 0.564, 18.514], [-4.014, 2.648, 18.48], [2.178, 4.718, 18.431], [-1.952, 6.754, 18.465], [-3.973, 2.692, 21.584], [0.107, 0.428, 21.673], [-1.939, 6.832, 21.556], [2.211, 4.728, 21.505], [-2.954, 9.846, 21.458], [1.167, 7.836, 21.667], [-5.08, 5.797, 21.683], [-0.871, 3.666, 21.629]]}}], "notes_on_the_results": {"notes": ["in cells 1 and 2 the two interfaces together are rich in the semiconductor's anions, as the search could choose among a face's endings and add atoms; a real contact with fewer to draw on could have another barrier", "at electron barriers under 0.17 eV the Fermi level is inside r²SCAN's own conduction band, whose electrons may hold the barrier up", "in 1 of its 2 cells the two crystals have mixed, so the interface isn't abrupt: the barrier there is that of the mixed layer found, and not of the contact's own crystal and face, and the interface energy includes the heat of that reaction, as far as this thin cell and short search let it go", "the search could add or remove atoms at the chemical potentials given, as if from a reservoir, and the interface energy includes what that gained; had the two crystals been their only source, with pure elements left over or the alloy's proportions shifted, the same cells would give 0.58 J/m², or less if those elements reacted in turn", "along (001) this ordered alloy is a stack of pure planes, and the search tried only three of each face's four endings, so which parent compound's layer meets the contact, and a surplus of up to a plane, may come from that limit or from only a slight preference", "the calculated gap is 0.2 to 0.4 eV narrower than the measured one"]}, "run_times": ["structure search with the learned potential PET-MAD, 6 runs (100 to 148 atoms): 373 to 569 s each on 16 vCPUs (AMD EPYC, Intel Xeon).", "r²SCAN relaxation in our DFT code, 2 runs (100 to 119 atoms): 70 to 250 s each on 16 vCPUs (AMD EPYC).", "r²SCAN single point in our DFT code (100 atoms): 653 s on 16 vCPUs (AMD EPYC).", "r²SCAN single point in our DFT code (119 atoms): 122 s on 60 vCPUs (Intel Xeon)."]}